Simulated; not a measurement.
{"formula": "RbTlGa2Br8", "space_group": "R-3", "property": "orbital make-up of the electronic states", "method": {"name": "r²SCAN+rVV10, with Löwdin's projections of the states", "program": "our DFT code", "known_error": "In our tests on 61 crystals, our DFT code and VASP agreed within 0.05 eV on a centre and 1 point on a share nine times in ten, but another choice of orbitals often changes a share by 10 to 60% of itself, and typically moves a centre by 0.1 eV, or by 0.3 for an early metal's d and 0.7 for a metal's p."}, "notes": ["Our DFT code projects the states on free atoms' orbitals, made orthogonal by Löwdin's method, and our own script averages over energy, so counts and shares are approximate.", "A shell's centre is the mean energy of the middle 80% of its filled states, over all its element's atoms, and its marks are the means around their 10% and 90% points. Its count includes its share of the bonds, so a formally empty shell has one too.", "Energies are from the valence-band top, and states are counted down to −17 eV. A shell may have gaps between its marks, so its centre is a mean and needn't be a level. Weight in a distant band can pull a mark far out, and the centre too.", "The shares of the highest filled and the lowest empty state are means over any states that are degenerate with them. Those within 0.3 eV can differ, since a flatter band nearby can outweigh that state.", "The rest of the states lies in shells that aren't named, such as most elements' outer s, or in no orbital, as between the atoms. Most metals' empty p shells aren't projected on, so their neighbours' counts and shares take in part of that weight.", "These states are calculated without spin–orbit coupling, which would split Br 4p, Rb 4p and Tl 6p.", "The remaining notes are on the crystal's structure and ground state.", "Without spin–orbit coupling, the gap in r²SCAN+rVV10 of a halide of Tl or Pb is typically about 10% too narrow.", "With spin–orbit coupling a gap in r²SCAN+rVV10 is usually too narrow, so it needn't be nearer the real one than the gap without."], "values": {"filled_shells": {"Rb 4p": {"electrons_per_atom": 6.0, "centre_eV": -9.37, "lower_mark_eV": -9.4, "upper_mark_eV": -9.3}, "Tl 6s": {"electrons_per_atom": 2.0, "centre_eV": -3.14, "lower_mark_eV": -4.2, "upper_mark_eV": -0.1}, "Tl 6p": {"electrons_per_atom": 0.7, "centre_eV": null, "lower_mark_eV": null, "upper_mark_eV": -1.0}, "Ga 4s": {"electrons_per_atom": 0.9, "centre_eV": -7.11, "lower_mark_eV": -14.4, "upper_mark_eV": -5.3}, "Ga 4p": {"electrons_per_atom": 1.6, "centre_eV": null, "lower_mark_eV": null, "upper_mark_eV": -2.1}, "Br 4p": {"electrons_per_atom": 5.3, "centre_eV": -1.45, "lower_mark_eV": -3.5, "upper_mark_eV": -0.4}}, "shares_within_0.3_eV_of_the_valence_band_top_percent": {"Br 4p": 79, "Tl 6s": 19, "Ga 4p": 1, "the rest": 1}, "shares_within_0.3_eV_of_the_conduction_band_bottom_percent": {"Ga 4s": 33, "Br 4p": 29, "Tl 6p": 23, "the rest": 14}, "shares_of_the_highest_filled_state_percent": {"Br 4p": 80, "Tl 6s": 18, "the rest": 1}, "shares_of_the_lowest_empty_state_percent": {"Ga 4s": 31, "Tl 6p": 29, "Br 4p": 26, "the rest": 15}}, "structure": {"cell": {"a": 7.022, "c": 28.745}, "sites": [["Rb", "3a", 0, 0, 0], ["Tl", "3b", 0, 0, 0.5], ["Ga", "6c", 0, 0, 0.2583], ["Br", "6c", 0, 0, 0.3392], ["Br", "18f", 0.0082, 0.3991, 0.5642]], "relaxed_in": "r²SCAN+rVV10", "starting_structure": "a calculated one from the Alexandria database"}, "ground_state": {"method": "r²SCAN+rVV10", "program": "our DFT code", "energy_above_hull_meV_per_atom": 13, "magnetic_order": "none"}, "notes_on_the_results": {"notes": ["Part of Tl 6p lies far down, among the s bands, which pull its lower mark down to −14.1 eV, and can pull its centre too, which comes out at −3.65 eV, so neither is given as a value.", "Part of Ga 4p lies far down, among the s bands, which pull its lower mark down to −14.1 eV, and can pull its centre too, which comes out at −6.00 eV, so neither is given as a value.", "The highest energy at which Rb 4p holds most of the states is −9.31 eV, and the next band begins 3.65 eV above that."]}, "run_times": {"this_property": ["Our DFT code, r²SCAN+rVV10 single point with density of states (12 atoms, 5×5×5 k-mesh, 10×10×10 k-mesh for the density of states): 44 s on 16 vCPUs (Intel Xeon)."]}}